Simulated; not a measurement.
{"formula": "ScAl", "space_group": "Pm-3m", "property": "dilute substitutional solute", "of": {"solute": "Si"}, "method": {"name": "r²SCAN supercell, relaxed in a fixed cell and corrected for its strain", "program": "dft", "known_error": "In pure non-magnetic metals, plain r²SCAN missed 22 measured heats of solution by 0.13 eV on average and up to 0.5, 32 changes of volume by 0.6 Å³ and up to 3.8, with transition metals' the worst, and 18 bindings with a vacancy by 0.07 eV and up to 0.2, and all three heats at saturation were 0.3 to 0.7 eV too high; no compound was checked."}, "notes": ["One atom of Si took the place of one of Al or Sc in a supercell of 54 atoms that repeats every 10.1 Å, and the atoms were relaxed in the fixed cell. Each of two unlike sites was calculated.", "The remaining notes are on the crystal's structure and ground state.", "A real form can lie above another if it is made at high pressure or temperature. DFT can also misrank two forms, as r²SCAN puts rutile above anatase, and hcp Co above bcc."], "caution": "The crystal's structure or ground state is in some doubt; see the notes after the results.", "structure": {"cell": {"a": 3.37}, "sites": [["Sc", "1a", 0, 0, 0], ["Al", "1b", 0.5, 0.5, 0.5]], "relaxed_in": "r²SCAN", "starting_structure": "a calculated one from the Materials Project"}, "values": {"replaces": "Al", "heat_of_solution_from_its_element_eV": -0.68, "chemical_potential_of_the_replaced_atom_for_that_heat_from_its_element_eV": -0.76, "heat_of_solution_at_saturation_eV": 1.1, "change_of_volume_Å3_per_solute_atom": -2.8, "strongest_binding_with_a_neighbouring_vacancy_that_is_not_rare_at_that_chemical_potential_eV": 0.36, "that_vacancy_is_of": "Al"}, "ground_state": {"method": "r²SCAN", "program": "dft", "energy_above_hull_meV_per_atom": 6, "magnetic_order": "none"}, "notes_on_the_results": {"notes": ["Its heat of solution on Al is −0.68 eV, counted from Si (space group Fd-3m), so dissolving it gives off heat. That is for the growth of the host that favours the solute most, with a chemical potential, counted from the element at 0 K, of −0.76 eV for Al, in equilibrium with solid Sc₂Al from the Materials Project. The heat would be 1.13 eV on Sc, in the growth that favours each. So those differences needn't be site preferences. The Si prefers the site of Al to that of Sc by 1.92 eV where the host is grown poorest in Al, and the site of Al to that of Sc by 1.69 eV where it is poorest in Sc. At saturation the heat on Al is 1.10 eV, with chemical potentials, counted from the elements at 0 K, of −1.66 eV for Si and −0.65 eV for Al, in equilibrium with solid ScAl₂ from the Materials Project and solid Sc₅Si₃ from the Materials Project. The higher the heat at saturation, the less dissolves.", "With the Si on Al, relaxing moves the nearest atoms: 8 Sc by 0.07 Å inwards; 6 Al by 0.09 Å outwards. The Si stays on the site, and as nearest neighbours has 8 Sc at 2.85 Å and 6 Al at 3.46 Å. By the cell's stress and the host's bulk modulus, each atom of Si would shrink the crystal by 2.8 Å³, or 15% of a mean atom's volume. This state has no moments, and no run started with one on the solute.", "Its binding energy with a vacancy of Al at 3.37 Å is 0.36 eV, so they attract. There the Si, which is on Al, moves 0.10 Å towards the empty site. With other neighbours it is −0.07 eV for Sc at 2.92 Å. Each is counted from the solute and the vacancy in cells of their own, with every cell corrected for its strain. A lone vacancy takes 0.65 eV on Al and 1.17 eV on Sc, in the growth for which the heat of solution is given. A kind that takes over 0.3 eV more than the cheapest is rare, and its binding doesn't count. In the cell that gives the binding of 0.36 eV, one Sc lies 7.3 Å away, about as far as the supercell reaches, yet its bond to one Sc, which is 7.3 Å from the defect, goes from 3.37 to 3.25 Å. So the distortion may be that of the defect and its copies together, and a lone one's may differ.", "With the Si on Sc, a check fails. One Al lies 8.8 Å away, about as far as the supercell reaches, yet its bond to one Al, which is 7.3 Å from the defect, goes from 3.37 to 3.73 Å. So the distortion may be that of the defect and its copies together, and a lone one's may differ. That bears only on a much dearer site's figure.", "No site between the atoms was calculated. Each cell was relaxed again after the Si, or a lone vacancy's neighbour, had been pushed 0.3 Å off its place, so that no symmetry could hold it. That lowered the cell's energy by 0.30 eV for the lone Si on Sc, and the results above are for that form. A lower form may still have been missed. Zero-point motion and the entropy of vibrations are left out.", "The remaining notes are on the crystal's structure and ground state.", "The crystal lies 6 meV per atom above another structure of this formula, one from OQMD in space group Pbam."]}, "run_times": {"this_property": ["Choice of a supercell: 4 s on 16 vCPUs (AMD EPYC).", "r²SCAN single point (2 atoms, 3,456 k-points): 5 s on 4 vCPUs (AMD EPYC).", "r²SCAN single point (53 atoms, 3×3×3 k-mesh, spin-polarised): 22 s on 16 vCPUs (AMD EPYC).", "r²SCAN single point, 2 runs (2 atoms, 3,456 k-points): 5 to 6 s each on 4 vCPUs (AMD EPYC).", "r²SCAN single point, 13 runs: from 17 s (54 atoms, 3×3×3 k-mesh, spin-polarised) to 2.1 min (54 atoms, 128 k-points) on 16 vCPUs (AMD EPYC), summing to 9.3 min.", "r²SCAN relaxation in a fixed cell, 18 runs (3×3×3 k-mesh): from 12 s (54 atoms, 3 steps) to 91 s (53 atoms, 7 steps) on 16 vCPUs (AMD EPYC), summing to 11 min.", "r²SCAN relaxation in a fixed cell (53 atoms, 3×3×3 k-mesh, 6 steps): 18 s on 16 vCPUs (AMD EPYC).", "Together these used 5.7 vCPU-hours.", "Its runs, timed or not, include those on the perfect crystal, but not any shared ones behind its elements' energies and its competing phases."]}}